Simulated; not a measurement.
{"formula": "SiC", "crystal": "4H-SiC", "space_group": "P6_3mc", "property": "how much a point defect lowers the lattice thermal conductivity", "of": {"defect": "Fe on C's site", "site": "2a (0, 0, 0.1874)", "charge": 2, "unpaired_electrons": 2, "guest's_distance_from_that_site_in_r²SCAN_Å": 1.0, "masses_amu": {"Fe": 55.8, "C": 12.0}, "1e20_per_cm3_as_percent_of_the_atoms": 0.1}, "series": ["Defects on C's site in 4H-SiC, at a charge of +2, as scatterers of heat", "Fe on C's site in 4H-SiC, at each charge, as a scatterer of heat", "Fe on C's site in different crystals, at a charge of +2, as a scatterer of heat"], "method": {"programs": "VASP 6.6.1 for the forces, phono3py 4.13 for three-phonon scattering and the Boltzmann equation, FourPhonon 1.3 for four-phonon scattering, and our own scripts for the sum over the three lowest branches, isotope scattering (by Tamura's formula), relaxations, force constants and T-matrix", "steps": ["The defect's spin and starting structure were taken from a separate search of ours in VASP, among several structures. By that search's energies in r²SCAN, set against HSE06's band edges, this is its stable charge for Fermi levels from 0.3 to 1.06 eV above the valence-band top, in a gap of 3.14 eV.", "It was relaxed in r²SCAN in supercells of 72 and 256 sites, and from r²SCAN's structure in HSE06 and in PBEsol in 72, each at that method's own lattice constants, in a uniform background charge, with its spin held. Since one k-point can distort a defect in the small supercell, r²SCAN relaxed it there with 3 symmetric ones, and the force that one alone then leaves was taken out of the other two methods' relaxations. Its distances and stretching constants are given for the large supercell in r²SCAN, and for the small one in the other two. ", "In each of those, force constants were calculated for the guest and its first neighbours, and for any far-moved or spin-bearing atoms and their neighbours, by moves of ±0.02 Å, with symmetry used for equivalent atoms. In r²SCAN's small supercell that was done for the nearest 21 atoms, out to about the second neighbours, and every method takes the outer ones' part from there. HSE06 and PBEsol take the change from the small supercell to the large one from r²SCAN. Further out, to about 8 Å, the change in the force constants comes from the defect's strain and the pure crystal's third-order constants.", "Each phonon's rate of scattering is the T-matrix's, which holds to all orders for one defect in an endless crystal (after Mingo and others, 2010). It's averaged over the defect's orientations, multiplied by the concentration, and added to the phonon's other rates. A rate that is given for a frequency is a weighted mean over the phonons within about 12% of it, each scaled to it as the fourth power (or within about 20% and as the square, for the pure crystal's). So near a sharp resonance it can be far from the rate at that very frequency. Mass and bonds interfere, so their separate parts don't add up to the whole. A resonance here is a frequency at which one scattering channel's phase shift rises through an odd multiple of π/2, where that channel scatters as strongly as it can. It may be sharp or very broad, and is counted only if the shift goes on by at least 0.1π before it falls back. The shifts are found with the crystal's spectrum smoothed over about 0.2% of its highest frequency, so a resonance that needs a sharper feature of that spectrum, such as a flat band's edge, isn't counted. In 200 tests on coarser grids of frequencies and wavevectors, 96% gave the same result within 3%. In the others the lowest resonance moved by up to 60%, or was found on only one grid.", "The pure crystal was relaxed in each method, at 0 K and with no thermal expansion. HSE06's was relaxed in r²SCAN with the hybrid's change in the forces and stress added, as found in a supercell of 72 atoms.", "Its harmonic force constants come from moving each atom by ±0.02 Å, in r²SCAN in a supercell of 256 atoms. HSE06's and PBEsol's are those, plus the method's own difference from r²SCAN in 72 atoms. Each supercell has one k-point, away from Γ, and a cutoff of 420 eV. The dipoles' long-range part has VASP's Born charges in PBEsol, and the electronic permittivity in r²SCAN from our DFT code. It's multiplied by 1.02 in HSE06 and 0.92 in PBEsol, as fitted to their distant force constants.", "Its third- and fourth-order constants were fitted to the forces in small, randomly shaken supercells, in r²SCAN and in PBEsol. HSE06 has no fit of its own. It takes r²SCAN's, with the third order multiplied by 1.03, the ratio of the two methods' cubic forces in one shaken supercell.", "The conductivity is the lattice's alone, with three-phonon, four-phonon and natural isotope scattering, and is a mean over directions unless one is named. Relaxation times were summed over a mesh of 3,703 wavevectors, except in the three lowest branches, which our own script summed over 6,000 distinct ones that crowd towards Γ. There the three- and four-phonon rates are interpolated, with the three-phonon ones near Γ calculated on meshes two and four times as fine. For longer waves than were calculated, both are taken to fall as the square of the frequency. What the full solution of the Boltzmann equation adds to the relaxation times' result was taken from a mesh of 1,125 wavevectors, and the tunnelling between branches was added."], "known_error": "This method missed our pass mark against measurements at 300 K. For 11 impurities that give few free carriers, r²SCAN's added thermal resistivity is typically off by a factor of 1.6, either way, where the mark was 1.5. The worst three are off by 2.5 to 3, and the conductivity itself typically by 22%. Of 21 pairs of their samples that differ clearly, 15 are in the right order. A twelfth impurity gave no result. It's much worse for dopants that give free carriers. For five in Si, 3C-SiC and GaN, the measured added resistivity is typically four times r²SCAN's, and can be far more, probably because the carriers' own scattering is left out. So these values aren't those of a crystal with that many free carriers. The change in the force constants is cut off beyond the nearest atoms, in every method alike. Against r²SCAN's own forces for a frozen sound wave, on ten dopants, that put the bonds' part of the scattering off by about 10% in the middle of the acoustic band, and by a typical factor of 1.5 (2.7 at worst) at the lowest frequencies tested, either way. Against published calculations of 12 defects, r²SCAN's added resistivity is within 40% for nine. For three shallow dopants it's about two to four times smaller than theirs, which we haven't explained."}, "results": {"r²SCAN": {"mean_conductivity_at_300_K_without_free_carriers_W_per_m_K": {"pure": 412, "1e17 per cm³": 409, "1e18 per cm³": 385, "1e19 per cm³": 289, "1e20 per cm³": 147, "1e21 per cm³": 55.1}, "defects_per_cm3_that_lower_it_by": {"a tenth": 1.7e+18, "half": 3.7e+19}, "with_1e20_defects_per_cm3": {"fall_at_300_K_percent": 64, "added_thermal_resistivity_at_300_K_m_K_per_kW": 4.4, "conductivity_at_300_K_with_part_of_the_scattering_W_per_m_K": {"the change of mass alone": 223, "the change of the bonds alone": 198}, "other_conductivities_W_per_m_K": {"across c, at 300 K": {"pure": 438, "with_defects": 149}, "along c, at 300 K": {"pure": 360, "with_defects": 142}, "at 200 K": {"pure": 898, "with_defects": 246}, "at 400 K": {"pure": 260, "with_defects": 109}, "at 600 K": {"pure": 150, "with_defects": 76.1}, "with boundaries that limit free paths to 20 nm, at 300 K": {"pure": 32.1, "with_defects": 22.4}, "with boundaries that limit free paths to 100 nm, at 300 K": {"pure": 93.8, "with_defects": 42.6}, "with boundaries that limit free paths to 1000 nm, at 300 K": {"pure": 233, "with_defects": 68.7}}, "below_which_half_of_the_heat_is_carried_by_relaxation_times_at_300_K": {"frequency_THz": {"pure": 5.1}, "free_path_nm": {"pure": 700}}, "mean_scattering_rates_of_phonons_at_300_K_per_ns": {"2 THz": {"by_the_defects": 0.56, "by_their_mass_alone": 0.19, "by_their_bonds_alone": 0.26, "in_the_pure_crystal": 1.9}, "3 THz": {"by_the_defects": 5.8, "by_their_mass_alone": 1.1, "by_their_bonds_alone": 1.5, "in_the_pure_crystal": 6.6}, "4 THz": {"by_the_defects": 200, "by_their_mass_alone": 4.7, "by_their_bonds_alone": 5.9, "in_the_pure_crystal": 6.6}, "6 THz": {"by_the_defects": 110, "by_their_mass_alone": 61, "by_their_bonds_alone": 130, "in_the_pure_crystal": 22}, "8 THz": {"by_the_defects": 170, "by_their_mass_alone": 120, "by_their_bonds_alone": 180, "in_the_pure_crystal": 30}, "12 THz": {"by_the_defects": 150, "by_their_mass_alone": 50, "by_their_bonds_alone": 130, "in_the_pure_crystal": 100}}}, "lowest_resonance": {"frequency_THz": 3.9}, "the_guest's_neighbours": [{"to": "2 Si", "distance_Å": 2.15, "stretching_constant_eV_per_Å2": 12.8}, {"to": "1 Si", "distance_Å": 2.16, "stretching_constant_eV_per_Å2": 11.9}, {"to": "1 C", "distance_Å": 2.29, "stretching_constant_eV_per_Å2": 2.3}, {"to": "2 C", "distance_Å": 2.33, "stretching_constant_eV_per_Å2": 1.5}, {"to": "1 Si", "distance_Å": 2.77, "stretching_constant_eV_per_Å2": -0.7}], "C's_neighbours_in_the_pure_crystal": [{"to": "4 Si", "distance_Å": 1.89, "stretching_constant_eV_per_Å2": 10.1}], "principal_stiffnesses_against_moving_that_atom_alone_eV_per_Å2": {"Fe": [6.9, 20.2, 20.4], "C in the pure crystal": [25.3, 25.3, 25.5]}}, "HSE06": {"mean_conductivity_at_300_K_without_free_carriers_W_per_m_K": {"pure": 454, "1e17 per cm³": 450, "1e18 per cm³": 422, "1e19 per cm³": 311, "1e20 per cm³": 153, "1e21 per cm³": 57.2}, "defects_per_cm3_that_lower_it_by": {"a tenth": 1.6e+18, "half": 3.2e+19}, "with_1e20_defects_per_cm3": {"fall_at_300_K_percent": 66, "added_thermal_resistivity_at_300_K_m_K_per_kW": 4.3, "conductivity_at_300_K_with_part_of_the_scattering_W_per_m_K": {"the change of mass alone": 238, "the change of the bonds alone": 209}, "other_conductivities_W_per_m_K": {"across c, at 300 K": {"pure": 482, "with_defects": 156}, "along c, at 300 K": {"pure": 396, "with_defects": 149}, "at 200 K": {"pure": 973, "with_defects": 252}, "at 400 K": {"pure": 287, "with_defects": 115}, "at 600 K": {"pure": 165, "with_defects": 80.8}, "with boundaries that limit free paths to 20 nm, at 300 K": {"pure": 33.0, "with_defects": 23.0}, "with boundaries that limit free paths to 100 nm, at 300 K": {"pure": 98.2, "with_defects": 44.0}, "with boundaries that limit free paths to 1000 nm, at 300 K": {"pure": 251, "with_defects": 70.7}}, "below_which_half_of_the_heat_is_carried_by_relaxation_times_at_300_K": {"frequency_THz": {"pure": 5.1}, "free_path_nm": {"pure": 820}}, "mean_scattering_rates_of_phonons_at_300_K_per_ns": {"2 THz": {"by_the_defects": 0.56, "by_their_mass_alone": 0.19, "by_their_bonds_alone": 0.25, "in_the_pure_crystal": 1.8}, "3 THz": {"by_the_defects": 7.0, "by_their_mass_alone": 1.1, "by_their_bonds_alone": 1.4, "in_the_pure_crystal": 6.0}, "4 THz": {"by_the_defects": 130, "by_their_mass_alone": 4.7, "by_their_bonds_alone": 6.2, "in_the_pure_crystal": 5.9}, "6 THz": {"by_the_defects": 100, "by_their_mass_alone": 61, "by_their_bonds_alone": 83, "in_the_pure_crystal": 20}, "8 THz": {"by_the_defects": 170, "by_their_mass_alone": 120, "by_their_bonds_alone": 180, "in_the_pure_crystal": 30}, "12 THz": {"by_the_defects": 150, "by_their_mass_alone": 49, "by_their_bonds_alone": 130, "in_the_pure_crystal": 91}}}, "lowest_resonance": {"frequency_THz": 3.7}, "the_guest's_neighbours": [{"to": "2 Si", "distance_Å": 2.15, "stretching_constant_eV_per_Å2": 12.5}, {"to": "1 Si", "distance_Å": 2.16, "stretching_constant_eV_per_Å2": 11.3}, {"to": "1 C", "distance_Å": 2.27, "stretching_constant_eV_per_Å2": 2.8}, {"to": "2 C", "distance_Å": 2.34, "stretching_constant_eV_per_Å2": 1.6}, {"to": "1 Si", "distance_Å": 2.75, "stretching_constant_eV_per_Å2": -0.2}], "C's_neighbours_in_the_pure_crystal": [{"to": "4 Si", "distance_Å": 1.88, "stretching_constant_eV_per_Å2": 10.6}], "principal_stiffnesses_against_moving_that_atom_alone_eV_per_Å2": {"Fe": [6.5, 19.2, 19.4], "C in the pure crystal": [26.1, 26.1, 26.2]}}, "PBEsol": {"no_result": "Relaxed in PBEsol with one k-point, it left r²SCAN's structure, so it was relaxed again with 3 symmetric ones. Its force constants, which have one k-point, then leave a distortion unstable, along which it gains under 1 meV with the symmetric ones. So that is probably the single k-point's doing, and no harmonic scattering rates can be given."}}, "agreement": "At 300 K, 1e20 of these defects per cm³ lower the mean conductivity by 64% in r²SCAN and 66% in HSE06. So the methods agree closely on the added resistivity, whose largest value is 1.02 times the smallest. Beside that of the C that it replaces, the guest's mean stiffness is 38% lower in r²SCAN and 42% lower in HSE06. In r²SCAN and HSE06 the changes of mass and of the bonds scatter about equally. The lowest resonance is at 3.9 THz in r²SCAN and 3.7 THz in HSE06.", "structure": {"host": {"cell_in_Å": {"r²SCAN": {"a": 3.076, "c": 10.071}, "HSE06": {"a": 3.069, "c": 10.048}, "PBEsol": {"a": 3.079, "c": 10.08}}, "sites_in_r²SCAN": [["Si", "2a", 0.0, 0.0, 0.0], ["Si", "2b", 0.3333, 0.6667, 0.25], ["C", "2a", 0.0, 0.0, 0.1874], ["C", "2b", 0.3333, 0.6667, 0.4381]], "starting_structure": "a calculated one from the Alexandria database"}, "the_guest's_place_in_r²SCAN_as_fractions_of_the_cell": [0.347, 0.174, 0.151], "nearby_atoms_in_r²SCAN_in_Å_from_the_guest_with_x_along_a_and_y_in_the_plane_of_a_and_b": [["Fe", 0.0, 0.0, 0.0], ["Si", -0.89, 1.58, 1.16], ["Si", 0.92, -1.56, 1.16], ["Si", -0.9, -0.52, -1.9], ["C", 0.72, 0.42, -2.13], ["C", 2.25, -0.46, 0.37], ["C", 0.73, 2.18, 0.37], ["Si", -2.25, -1.3, 0.96], ["Si", 2.29, -0.49, -1.54], ["Si", 0.72, 2.23, -1.54], ["Si", 2.29, 1.32, 1.04], ["C", -2.4, 0.45, -2.2], ["C", -0.81, -2.31, -2.2], ["C", -2.39, 2.25, 0.37], ["C", 0.76, -3.19, 0.37], ["C", -0.8, 1.35, 2.97], ["C", 0.77, -1.37, 2.97]]}, "notes": {"on all the methods": ["These values are for this defect alone, spread at random, with no clusters or precipitates. The higher concentrations may be far more than the crystal can dissolve.", "A charged defect comes with free carriers or with other defects that balance its charge, and their own scattering is left out, as is any heat that carriers conduct. For a shallow dopant, the free carriers can scatter more than the dopant does.", "The charge's pull on the ions is included only within the supercell. In 16 tests in r²SCAN, carrying it on to 11 Å by Coulomb's law typically raised the added resistivity by about 10% (from −4 to +21%), so it's probably a little low here, unless other charges screen that pull. The rates at the lowest frequencies typically rose by half, and at most nearly threefold, while some others fell. In 56 more tests it moved the lowest resonance by over 10% in about a tenth, and at most by a factor of two.", "Scattering by the defect's spin, or by its hopping between equivalent distortions, is left out.", "In r²SCAN the guest has moved 1.0 Å off the site of the C that it replaces, so it isn't a plain substitution.", "Spin–orbit coupling is left out.", "In r²SCAN, the added resistivity at 1e20 per cm³ changes by 3.4% without the finest mesh of wavevectors, by relaxation times, and by 1.8% if the second neighbours' own force constants come from the strain alone.", "In the small supercell, one k-point leaves a force of up to 0.23 eV/Å in r²SCAN on the structure that was relaxed with several. So the defect feels its periodic images strongly there, and the other methods' differences from r²SCAN are less sure.", "The pure crystal's own force constants and scattering rates were calculated once beforehand, in 392 core-hours, which the runs below leave out.", "VASP prints its BRMIX warning once in a charged cell's first, rough run, since that starts from neutral atoms' density. That one is harmless."]}, "run_times": ["r²SCAN relaxation in VASP, 3 runs (72 to 256 atoms): 885 to 6,257 s each on 32 vCPUs (AMD EPYC, Intel Xeon).", "r²SCAN relaxation in VASP (72 atoms): 161 s on 16 vCPUs (AMD EPYC).", "r²SCAN force constants in VASP, 3 runs (72 atoms): 1,281 to 2,152 s each on 16 vCPUs (AMD EPYC, Intel Xeon).", "the change in the force constants, and the supercell's stability, 10 runs: 1 to 2 s each on 4 vCPUs (AMD EPYC, Intel Xeon).", "r²SCAN force constants in VASP, 6 runs (256 atoms): 3,971 to 8,734 s each on 32 vCPUs (AMD EPYC, Intel Xeon).", "the T-matrix, and the Boltzmann equation in phono3py, 2 runs: 240 to 242 s each on 16 vCPUs (Intel Xeon).", "the scattering's phase shifts, for any resonances, 2 runs: 64 to 72 s each on 16 vCPUs (AMD EPYC, Intel Xeon).", "HSE06 relaxation in VASP (72 atoms): 865 s on 16 vCPUs (Intel Xeon).", "HSE06 single point, with the orbitals' phases, in VASP (72 atoms): 348 s on 16 vCPUs (Intel Xeon).", "HSE06 force constants in VASP, 3 runs (72 atoms): 1,963 to 2,639 s each on 16 vCPUs (AMD EPYC).", "PBEsol relaxation in VASP, 4 runs (72 atoms): 76 to 570 s each on 16 vCPUs (AMD EPYC, Intel Xeon).", "PBEsol force constants in VASP, 2 runs (72 atoms): 1,097 to 2,281 s each on 16 vCPUs (AMD EPYC, Intel Xeon).", "PBEsol relaxation in VASP, 3 runs (72 atoms): 413 to 942 s each on 32 vCPUs (Intel Xeon)."]}